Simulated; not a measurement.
{"formula": "Na4CoO4", "space_group": "P-1", "property": "infrared spectrum", "method": {"name": "r²SCAN+U (U = 2.3 eV on Co), from the harmonic vibrations at Γ and the Born charges, with those charges from Berry phases, and with the electronic permittivity in HSE06", "program": "dft", "known_error": "In our tests of r²SCAN on 200 measured infrared and Raman lines of 41 crystals, half of the frequencies were within 1.6% and nine in ten within 7%, soft ones worst, but no intensity was compared with a measurement; none of those tests was on a magnet."}, "notes": ["In our tests HSE06's electronic permittivity was 5% below the measured one in MnO, and 7 to 25% below PBEsol+U's in four oxides.", "By symmetry, the optical modes are 27Ag, seen in Raman spectra alone; and 24Au, seen in infrared spectra alone.", "Only a few kinds of bond are examined in naming a mode's motion, so it may also stretch others.", "The lines are at their harmonic, transverse frequencies. Stability away from Γ wasn't calculated. Intensities are areas, averaged over directions and for a mole of the formula as it's written. A relative one has the largest as 100, and is null where symmetry forbids the line. Only the main shares of the kinetic energy are given.", "The remaining notes are on the crystal's structure and ground state.", "In our tests on oxides, the gap in r²SCAN with a U missed measured ones by 0.5 eV on average, and was about as often too wide as too narrow.", "r²SCAN+U can choose the wrong magnetic order, or give one to a crystal that really has none."], "caution": "Some of these results are doubtful; see the notes after them.", "structure": {"cell": {"a": 5.656, "b": 5.673, "c": 8.595, "alpha": 71.4, "beta": 80.84, "gamma": 68.28}, "sites": [["Na", "2i", 0.2318, 0.4789, 0.0698], ["Na", "2i", 0.2488, 0.2382, 0.4863], ["Na", "2i", 0.244, 0.6002, 0.6802], ["Na", "2i", 0.2582, 0.0516, 0.8971], ["Co", "2i", 0.2199, 0.843, 0.2543], ["O", "2i", 0.0223, 0.1664, 0.1386], ["O", "2i", 0.0265, 0.6337, 0.3041], ["O", "2i", 0.3539, 0.8458, 0.4279], ["O", "2i", 0.4757, 0.7061, 0.1174]], "relaxed_in": "r²SCAN+U (U = 2.3 eV on Co)", "starting_structure": "a calculated one from the Open Quantum Materials Database"}, "values": {"infrared_active_lines": 24, "strongest_line_cm-1": 596, "its_intensity_km_per_mol": 568, "total_intensity_km_per_mol": 2976, "highest_polar_longitudinal_frequency_cm-1": 723, "lines": [{"frequency_cm-1": 81, "symmetry": "Ag", "relative_intensity": null, "raman_active": true, "kinetic_energy": "Na 73%, O 26%"}, {"frequency_cm-1": 115, "symmetry": "Au", "relative_intensity": 9, "raman_active": false, "kinetic_energy": "Na 57%, O 43%"}, {"frequency_cm-1": 120, "symmetry": "Ag", "relative_intensity": null, "raman_active": true, "kinetic_energy": "Na 45%, Co 28%, O 27%"}, {"frequency_cm-1": 130, "symmetry": "Ag", "relative_intensity": null, "raman_active": true, "kinetic_energy": "Co 39%, Na 31%, O 30%", "motion": "shifts CoO₄ groups"}, {"frequency_cm-1": 133, "symmetry": "Ag", "relative_intensity": null, "raman_active": true, "kinetic_energy": "Na 59%, Co 22%, O 19%"}, {"frequency_cm-1": 138, "symmetry": "Au", "relative_intensity": 0, "raman_active": false, "kinetic_energy": "Na 76%, O 24%"}, {"frequency_cm-1": 145, "symmetry": "Au", "relative_intensity": 2, "raman_active": false, "kinetic_energy": "Na 82%, O 17%"}, {"frequency_cm-1": 150, "symmetry": "Ag", "relative_intensity": null, "raman_active": true, "kinetic_energy": "Co 42%, O 34%, Na 24%", "motion": "shifts CoO₄ groups"}, {"frequency_cm-1": 167, "symmetry": "Au", "relative_intensity": 8, "raman_active": false, "kinetic_energy": "Na 77%, O 22%"}, {"frequency_cm-1": 174, "symmetry": "Ag", "relative_intensity": null, "raman_active": true, "kinetic_energy": "Na 91%"}, {"frequency_cm-1": 180, "symmetry": "Ag", "relative_intensity": null, "raman_active": true, "kinetic_energy": "Na 85%"}, {"frequency_cm-1": 183, "symmetry": "Au", "relative_intensity": 2, "raman_active": false, "kinetic_energy": "Na 86%"}, {"frequency_cm-1": 186, "symmetry": "Ag", "relative_intensity": null, "raman_active": true, "kinetic_energy": "Na 83%"}, {"frequency_cm-1": 198, "symmetry": "Au", "relative_intensity": 11, "raman_active": false, "kinetic_energy": "Na 62%, O 22%, Co 17%"}, {"frequency_cm-1": 201, "symmetry": "Au", "relative_intensity": 17, "raman_active": false, "kinetic_energy": "Na 65%, O 24%"}, {"frequency_cm-1": 202, "symmetry": "Ag", "relative_intensity": null, "raman_active": true, "kinetic_energy": "Na 53%, O 26%, Co 21%"}, {"frequency_cm-1": 209, "symmetry": "Ag", "relative_intensity": null, "raman_active": true, "kinetic_energy": "Na 82%, O 15%"}, {"frequency_cm-1": 217, "symmetry": "Au", "relative_intensity": 13, "raman_active": false, "kinetic_energy": "Na 63%, O 23%"}, {"frequency_cm-1": 221, "symmetry": "Ag", "relative_intensity": null, "raman_active": true, "kinetic_energy": "Na 88%"}, {"frequency_cm-1": 222, "symmetry": "Au", "relative_intensity": 3, "raman_active": false, "kinetic_energy": "Na 84%"}, {"frequency_cm-1": 227, "symmetry": "Ag", "relative_intensity": null, "raman_active": true, "kinetic_energy": "Na 69%, O 27%"}, {"frequency_cm-1": 237, "symmetry": "Au", "relative_intensity": 15, "raman_active": false, "kinetic_energy": "Na 75%"}, {"frequency_cm-1": 243, "symmetry": "Au", "relative_intensity": 9, "raman_active": false, "kinetic_energy": "Na 66%, O 23%"}, {"frequency_cm-1": 247, "symmetry": "Ag", "relative_intensity": null, "raman_active": true, "kinetic_energy": "Na 68%, O 31%"}, {"frequency_cm-1": 254, "symmetry": "Au", "relative_intensity": 10, "raman_active": false, "kinetic_energy": "Na 51%, O 33%, Co 16%"}, {"frequency_cm-1": 260, "symmetry": "Ag", "relative_intensity": null, "raman_active": true, "kinetic_energy": "Na 64%, O 33%"}, {"frequency_cm-1": 266, "symmetry": "Ag", "relative_intensity": null, "raman_active": true, "kinetic_energy": "Na 50%, O 50%"}, {"frequency_cm-1": 268, "symmetry": "Au", "relative_intensity": 15, "raman_active": false, "kinetic_energy": "Na 51%, O 47%"}, {"frequency_cm-1": 268, "symmetry": "Ag", "relative_intensity": null, "raman_active": true, "kinetic_energy": "Na 76%, O 23%"}, {"frequency_cm-1": 272, "symmetry": "Au", "relative_intensity": 13, "raman_active": false, "kinetic_energy": "Na 62%, O 32%"}, {"frequency_cm-1": 277, "symmetry": "Ag", "relative_intensity": null, "raman_active": true, "kinetic_energy": "Na 55%, O 40%"}, {"frequency_cm-1": 285, "symmetry": "Au", "relative_intensity": 7, "raman_active": false, "kinetic_energy": "Na 67%, O 29%"}, {"frequency_cm-1": 290, "symmetry": "Ag", "relative_intensity": null, "raman_active": true, "kinetic_energy": "Na 68%, O 26%"}, {"frequency_cm-1": 316, "symmetry": "Au", "relative_intensity": 12, "raman_active": false, "kinetic_energy": "O 82%", "motion": "bends CoO₄ groups"}, {"frequency_cm-1": 335, "symmetry": "Au", "relative_intensity": 30, "raman_active": false, "kinetic_energy": "O 76%", "motion": "bends CoO₄ groups"}, {"frequency_cm-1": 336, "symmetry": "Ag", "relative_intensity": null, "raman_active": true, "kinetic_energy": "O 88%", "motion": "bends CoO₄ groups"}, {"frequency_cm-1": 346, "symmetry": "Ag", "relative_intensity": null, "raman_active": true, "kinetic_energy": "O 82%", "motion": "bends CoO₄ groups"}, {"frequency_cm-1": 347, "symmetry": "Au", "relative_intensity": 10, "raman_active": false, "kinetic_energy": "O 84%", "motion": "bends CoO₄ groups"}, {"frequency_cm-1": 351, "symmetry": "Ag", "relative_intensity": null, "raman_active": true, "kinetic_energy": "O 86%", "motion": "bends CoO₄ groups"}, {"frequency_cm-1": 366, "symmetry": "Au", "relative_intensity": 21, "raman_active": false, "kinetic_energy": "O 81%", "motion": "bends CoO₄ groups"}, {"frequency_cm-1": 367, "symmetry": "Ag", "relative_intensity": null, "raman_active": true, "kinetic_energy": "O 90%", "motion": "bends CoO₄ groups"}, {"frequency_cm-1": 380, "symmetry": "Au", "relative_intensity": 17, "raman_active": false, "kinetic_energy": "O 86%", "motion": "bends CoO₄ groups"}, {"frequency_cm-1": 380, "symmetry": "Ag", "relative_intensity": null, "raman_active": true, "kinetic_energy": "O 83%", "motion": "bends CoO₄ groups"}, {"frequency_cm-1": 596, "symmetry": "Au", "relative_intensity": 100, "raman_active": false, "kinetic_energy": "O 79%, Co 21%", "motion": "stretches Co–O antisymmetrically"}, {"frequency_cm-1": 602, "symmetry": "Ag", "relative_intensity": null, "raman_active": true, "kinetic_energy": "O 76%, Co 23%", "motion": "stretches Co–O antisymmetrically"}, {"frequency_cm-1": 604, "symmetry": "Au", "relative_intensity": 94, "raman_active": false, "kinetic_energy": "O 76%, Co 24%", "motion": "stretches Co–O antisymmetrically"}, {"frequency_cm-1": 626, "symmetry": "Ag", "relative_intensity": null, "raman_active": true, "kinetic_energy": "O 78%, Co 21%", "motion": "stretches Co–O antisymmetrically"}, {"frequency_cm-1": 647, "symmetry": "Au", "relative_intensity": 91, "raman_active": false, "kinetic_energy": "O 78%, Co 22%", "motion": "stretches Co–O antisymmetrically"}, {"frequency_cm-1": 674, "symmetry": "Ag", "relative_intensity": null, "raman_active": true, "kinetic_energy": "O 90%", "motion": "stretches Co–O"}, {"frequency_cm-1": 689, "symmetry": "Au", "relative_intensity": 12, "raman_active": false, "kinetic_energy": "O 96%", "motion": "stretches Co–O"}, {"frequency_cm-1": 694, "symmetry": "Ag", "relative_intensity": null, "raman_active": true, "kinetic_energy": "O 86%", "motion": "stretches Co–O"}]}, "ground_state": {"method": "r²SCAN+U", "program": "dft", "energy_above_hull_meV_per_atom": 0, "magnetic_order": "antiferromagnetic"}, "notes_on_the_results": {"notes": ["The second strongest line, at 604 cm⁻¹, is 94% as strong as the strongest, so a small error could make them change places.", "The Born charges, as means over directions and each element's atoms, are 1.06 for Na, 2.04 for Co and −1.57 for O. A line's dipole needn't follow from the mean Born charges, since their principal values run from 0.58 to 1.41 for Na and from −2.62 to −0.98 for O."]}, "run_times": {"this_property": ["r²SCAN+U finite-difference Γ-point phonons with their ground state (36 atoms, 45 k-points, spin-polarised): 37 min on 16 vCPUs (AMD EPYC).", "r²SCAN+U single point with Berry-phase polarisation, 55 runs (36 atoms, 60 k-points, spin-polarised): 27 to 95 s each on 16 vCPUs (AMD EPYC), summing to 54 min.", "HSE06 single point (36 atoms, 12 k-points, spin-polarised): 58 s on 16 vCPUs (AMD EPYC).", "HSE06 DFPT permittivity and Born charges with their ground state (36 atoms, 12 k-points, further k-points of its own for the field's response, spin-polarised): 9.7 min on 32 vCPUs (AMD EPYC).", "Together these used 30 vCPU-hours."]}}